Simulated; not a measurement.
{"formula": "LaSi5", "space_group": "C2/m", "property": "electric field gradients and quadrupole couplings", "method": {"name": "r²SCAN", "program": "dft", "known_error": "In our tests on 74 crystals, 83 quadrupole couplings of various elements lay typically 10% from the measured ones, and within 25% four times in five, though small ones can be far off."}, "notes": ["The gradients are for atoms at rest. Vzz is the tensor's principal value of largest size. A coupling is the size of eQVzz/h, for the isotope's tabulated quadrupole moment Q (Stone, IAEA, INDC(NDS)-0833, 2021). A site's number counts its element's sites in the structure's order."], "caution": "Some of these results are doubtful; see the notes after them.", "values": {"sites": {"La": {"Vzz_1e21_V_per_m2": -7.32, "asymmetry": 0.91, "Vzz_axis": "along b", "isotope": "139La", "quadrupole_coupling_size_MHz": 36.5, "highest_NQR_line_MHz": 7.11}, "Si1": {"Vzz_1e21_V_per_m2": -1.54, "asymmetry": 0.54}, "Si2": {"Vzz_1e21_V_per_m2": -3.55, "asymmetry": 0.18}, "Si3": {"Vzz_1e21_V_per_m2": -2.75, "asymmetry": 0.38}, "Si4": {"Vzz_1e21_V_per_m2": -1.28, "asymmetry": 0.73}, "Si5": {"Vzz_1e21_V_per_m2": 2.73, "asymmetry": 0.29}}}, "structure": {"cell": {"a": 15.022, "b": 3.919, "c": 8.913, "beta": 106.36}, "sites": [["La", "4i", 0.0788, 0, 0.2565], ["Si", "4i", 0.1389, 0, 0.6967], ["Si", "4i", 0.1682, 0, -0.0262], ["Si", "4i", 0.261, 0, 0.5798], ["Si", "4i", 0.4314, 0, 0.0374], ["Si", "4i", 0.4517, 0, 0.3722]], "relaxed_in": "r²SCAN", "starting_structure": "a calculated one from the Materials Project"}, "ground_state": {"method": "r²SCAN", "program": "dft", "energy_above_hull_meV_per_atom": 187, "magnetic_order": "none"}, "notes_on_the_results": {"notes": ["At Si1, Si2, Si3, Si4 and Si5, a coarser mesh of k-points may change the gradient by up to a quarter, or by 0.04 × 10²¹ V/m² where it is small.", "Where the asymmetry is near 1, Vzz's sign and axis say little."]}, "run_times": {"this_property": ["r²SCAN single point with electric field gradients, 2 runs (12 atoms): 9 s (960 k-points) and 11 s (400 k-points) on 16 vCPUs (AMD EPYC)."]}}